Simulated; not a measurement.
{"formula": "Tl2HgSiSe4", "space_group": "I-42m", "property": "phonon spectrum", "method": {"name": "harmonic phonons by finite displacements in r²SCAN+rVV10", "program": "Our DFT code for the forces and phonopy 4.13 for the interpolation, with our own scripts for the force constants and sums", "known_error": "In our tests of r²SCAN, 11 of 136 crystals with a measured structure had an imaginary mode, and in 7 crystals whose lowest mode was at 20i to 73i cm⁻¹, VASP's lay within 9 cm⁻¹ of it."}, "notes": ["The LO–TO splitting is from Born charges and ε∞ found by perturbation theory in our DFT code with r²SCAN.", "The optical frequencies at Γ are without the shift of the longitudinal modes.", "The zone's boundary is listed only where a wave doubles the cell.", "A negative frequency is an imaginary one.", "Wavevectors q are in the reciprocal axes of the conventional cell.", "The vibrations are calculated without spin–orbit coupling, which can shift them with such heavy atoms.", "The remaining notes are on the crystal's structure and ground state.", "Without spin–orbit coupling, a narrow gap in r²SCAN+rVV10 of a compound of Sb, Te, Hg or Tl can be too wide as well as too narrow.", "With spin–orbit coupling a gap in r²SCAN+rVV10 is usually too narrow, so it needn't be nearer the real one than the gap without."], "caution": "Some of these results are doubtful; see the notes after them.", "structure": {"cell": {"a": 7.969, "c": 6.744}, "sites": [["Tl", "4c", 0, 0.5, 0], ["Hg", "2a", 0, 0, 0], ["Si", "2b", 0, 0, 0.5], ["Se", "8i", 0.1627, 0.1627, 0.294]], "relaxed_in": "r²SCAN+rVV10", "starting_structure": "a calculated one from the Materials Project"}, "values": {"has_imaginary_modes": null, "highest_frequency_cm-1": 415, "optical_frequencies_at_gamma_cm-1": [25, 25, 30, 30, 30, 43, 58, 58, 91, 110, 110, 113, 118, 136, 136, 159, 179, 211, 389, 389, 395], "highest_longitudinal_frequency_at_gamma_cm-1": 415, "frequencies_at_zone_boundary_cm-1": {"q = (0, 0, 1)": [-5, -5, 17, 30, 30, 44, 53, 53, 72, 72, 74, 83, 112, 112, 116, 126, 135, 135, 159, 176, 211, 395, 395, 401], "q = (1/2, 0, 1/2)": [14, 19, 28, 36, 39, 41, 52, 56, 69, 71, 77, 88, 97, 101, 103, 106, 140, 146, 168, 176, 212, 392, 394, 409], "q = (1/2, 1/2, 0)": [18, 22, 24, 26, 32, 34, 38, 49, 64, 71, 78, 88, 101, 111, 112, 122, 141, 145, 157, 177, 211, 388, 398, 399]}, "dispersion_cm-1": {"(ζ, 0, 0)": {"ζ = 0": [0, 0, 0, 25, 25, 30, 30, 31, 43, 58, 88, 91, 110, 110, 113, 118, 136, 144, 159, 179, 211, 389, 395, 397], "ζ = 1/4*": [-6, 14, 23, 25, 26, 32, 34, 34, 50, 62, 83, 91, 110, 111, 113, 118, 135, 144, 159, 179, 211, 391, 396, 396], "ζ = 1/2*": [-1, 18, 19, 26, 32, 39, 43, 48, 60, 68, 73, 90, 109, 111, 113, 122, 134, 143, 160, 177, 211, 393, 394, 398], "ζ = 3/4*": [-2, 10, 18, 28, 32, 43, 50, 53, 68, 71, 73, 86, 110, 111, 114, 125, 134, 138, 160, 177, 211, 394, 394, 400], "ζ = 1": [-5, -5, 17, 30, 30, 44, 53, 53, 72, 72, 74, 83, 112, 112, 116, 126, 135, 135, 159, 176, 211, 395, 395, 401]}, "(ζ, ζ, 0)": {"ζ = 0": [0, 0, 0, 25, 25, 30, 30, 31, 43, 58, 88, 91, 110, 110, 113, 118, 136, 144, 159, 179, 211, 389, 395, 397], "ζ = 1/24*": [-2, 3, 7, 25, 26, 30, 30, 31, 44, 58, 88, 91, 110, 110, 113, 118, 136, 144, 159, 179, 211, 389, 395, 397], "ζ = 1/8*": [7, 9, 18, 25, 26, 29, 32, 33, 47, 58, 87, 91, 110, 110, 111, 118, 137, 143, 159, 179, 211, 389, 395, 397], "ζ = 1/4*": [13, 17, 25, 25, 27, 29, 36, 44, 51, 61, 84, 91, 107, 110, 111, 120, 141, 141, 159, 179, 211, 389, 397, 397], "ζ = 3/8*": [17, 21, 24, 26, 31, 32, 38, 50, 57, 68, 81, 89, 102, 111, 112, 121, 141, 144, 158, 178, 211, 388, 398, 398], "ζ = 1/2": [18, 22, 24, 26, 32, 34, 38, 49, 64, 71, 78, 88, 101, 111, 112, 122, 141, 145, 157, 177, 211, 388, 398, 399]}, "(0, 0, ζ)": {"ζ = 0": [0, 0, 0, 25, 25, 30, 30, 41, 43, 58, 58, 91, 110, 110, 113, 130, 136, 136, 159, 191, 211, 389, 389, 415], "ζ = 1/4*": [-6, -6, 26, 26, 36, 37, 37, 46, 54, 64, 64, 89, 105, 105, 112, 115, 138, 138, 166, 186, 212, 391, 391, 415], "ζ = 1/2*": [-13, -13, 30, 30, 45, 45, 45, 57, 73, 73, 73, 86, 99, 99, 100, 111, 140, 140, 170, 177, 212, 393, 393, 412], "ζ = 7/12*": [-13, -13, 30, 30, 42, 47, 47, 60, 70, 74, 74, 85, 100, 100, 104, 111, 140, 140, 169, 176, 212, 394, 394, 410], "ζ = 3/4*": [-11, -11, 30, 30, 31, 51, 51, 54, 70, 73, 73, 85, 106, 106, 113, 118, 138, 138, 163, 176, 212, 394, 394, 405], "ζ = 1": [-5, -5, 17, 30, 30, 44, 53, 53, 72, 72, 74, 83, 112, 112, 116, 126, 135, 135, 159, 176, 211, 395, 395, 401]}}, "density_of_states": {"bin_width_cm-1": 25, "percent_of_modes": [9, 20, 15, 6, 16, 8, 4, 4, 4, 0, 0, 0, 0, 0, 0, 9, 4], "percent_imaginary": 0.8}, "mean_frequency_cm-1": null, "zero_point_energy_meV_per_atom": null, "vibrational_entropy_J_per_K_mol_atoms": null, "isochoric_heat_capacity_J_per_K_mol_atoms": null}, "ground_state": {"method": "r²SCAN+rVV10", "program": "our DFT code", "energy_above_hull_meV_per_atom": 0, "magnetic_order": "none"}, "notes_on_the_results": {"notes": ["The force constants are from frozen waves at 4 distinct wavevectors, on a superlattice that is at least 13 Å across. One more wave was calculated, where the interpolation was imaginary. 3 further waves were calculated apart, and the interpolation doesn't use them.", "It isn't settled whether any mode is imaginary. The lowest calculated mode is 5i cm⁻¹ at the zone-boundary point q = (0, 0, 1). That mode's stiffness is within the calculation's noise of zero. It has 52% of its kinetic energy on Tl and 44% on Hg, and moves the atoms mostly perpendicular to c. Hg moves furthest.", "The sums over the modes don't count as values, since they need every mode to be real, which is in doubt. With every imaginary mode, which is 0.8% of all, taken as a real one of the same size, the sums over the zone give a mean frequency of 125 cm⁻¹, a zero-point energy of 23.3 meV per atom, and at 298 K an entropy of 48.4 and a heat capacity of 23.7 J/(K·mol of atoms). The lowest gap in the spectrum runs from 149 to 157 cm⁻¹.", "The dispersion's lines are in the reciprocal axes of the conventional cell, and run from Γ up to the wave that doubles the primitive cell. A point with * is interpolated, which is least sure for the lowest branches, and can make a real mode imaginary. At ζ = 0 the longitudinal modes have their shift for that direction. A mode with * that lies below the lowest calculated one may be the interpolation's own error. Here the interpolation may well make the lowest modes too soft."]}, "run_times": {"this_property": ["Our DFT code, r²SCAN+rVV10 single point, 4 runs (8 atoms): from 13 s (96 k-points) to 18 s (108 k-points) on 4 vCPUs (AMD EPYC), summing to 67 s.", "Our DFT code, r²SCAN+rVV10 single point, 62 runs: from 8 s (8 atoms, 128 k-points) to 51 s (40 atoms, 25 k-points) on 16 vCPUs (AMD EPYC), summing to 26 min.", "Our DFT code, r²SCAN DFPT permittivity and Born charges with their ground state (8 atoms, 5×5×5 k-mesh, further k-points of its own for the field's response): 22 s on 16 vCPUs (AMD EPYC).", "phonopy, phonon spectrum and thermal properties from given force constants (8 atoms): 2 s on 4 vCPUs (AMD EPYC).", "phonopy, phonon density of states from given force constants (8 atoms): 2 s on 4 vCPUs (AMD EPYC).", "phonopy, phonon dispersion from given force constants (8 atoms): 2 s on 4 vCPUs (AMD EPYC).", "Together these used 7.1 vCPU-hours."]}}